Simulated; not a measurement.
{"formula": "MgHgTe2", "space_group": "P3m1", "property": "band gap under pressure", "method": {"name": "r²SCAN+rVV10, from cells of slightly less and more volume with the shape and atoms relaxed, at 0 K", "program": "dft", "known_error": "In our tests of r²SCAN on nine mostly stiff crystals without moments, the gap's dE/d ln V was on average 1.0 eV from the measured one and its dE/dP 7 meV per GPa, though a soft crystal's error per GPa can be many times that."}, "notes": ["The slopes leave out spin–orbit coupling, which can change them.", "The remaining notes are on the crystal's structure and ground state.", "Without spin–orbit coupling, a narrow gap in r²SCAN+rVV10 of a compound of Sb, Te, Hg or Tl can be too wide as well as too narrow.", "With spin–orbit coupling a gap in r²SCAN+rVV10 is usually too narrow, so it needn't be nearer the real one than the gap without."], "caution": "Some of these results are doubtful; see the notes after them.", "values": {"gap_slope_with_pressure_meV_per_GPa": null, "gap_slope_with_log_volume_eV": null, "least_direct_gap_slope_with_log_volume_eV": -2.12, "hydrostatic_bulk_modulus_GPa": 38.4}, "structure": {"cell": {"a": 4.399, "c": 7.335}, "sites": [["Mg", "1a", 0, 0, 0], ["Hg", "1b", "1/3", "2/3", 0.4663], ["Te", "1b", "1/3", "2/3", 0.8374], ["Te", "1c", "2/3", "1/3", 0.2739]], "relaxed_in": "r²SCAN+rVV10", "starting_structure": "a calculated one from the Alexandria database"}, "ground_state": {"method": "r²SCAN+rVV10", "program": "dft", "energy_above_hull_meV_per_atom": 78, "band_gap_eV": 0.78, "band_gap_with_spin_orbit_eV": 0.52, "magnetic_order": "none"}, "notes_on_the_results": {"notes": ["With 2% less and more volume (steps of 0.02 in ln V), and the shape and atoms relaxed, the pressure changes by +0.81 and −0.73 GPa, which is a bulk modulus of 38.4 GPa. Each 1% of volume changes a by 0.40% and c by 0.20%.", "The r²SCAN+rVV10 gap changes by +7 meV when squeezed and by −42 meV when stretched. Those make no single slope, as the bottom of the conduction bands moves to another k-point when squeezed. The squeezed side alone gives a dE/d ln V of −0.34 eV and the stretched side −2.10, and neither counts as a result.", "The least direct gap changes by +43 meV when squeezed and by −42 meV when stretched, so its dE/d ln V is −2.12 eV and its dE/dP is 55.0 meV per GPa.", "In this method a strain lowers the structure's energy, so it is mechanically unstable, and these results are for it with its symmetry kept.", "The remaining notes are on the crystal's structure and ground state.", "Another structure of this formula, one from Alexandria in space group R3m, lies 67 meV per atom below the crystal."]}, "run_times": {"this_property": ["r²SCAN+rVV10 relaxation in a fixed cell, 5 runs (4 atoms, 375 k-points): from 12 s (1 step) to 43 s (4 steps) on 4 vCPUs (Intel Xeon), summing to 2.4 min.", "r²SCAN+rVV10 single point with band energies, 3 runs (4 atoms, 240 k-points, bands at 46 k-points): 10 to 21 s each on 4 vCPUs (Intel Xeon), summing to 41 s.", "Together these used 12 vCPU-minutes."]}}